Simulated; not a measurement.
{"formula": "Cs3AgSn2Cl9", "space_group": "P-3m1", "property": "plasma frequency and Fermi velocity", "method": {"name": "r²SCAN+rVV10", "program": "The DFT code and BoltzTraP2 26.3.1", "known_error": "In our tests on 28 metals, its plasma frequencies missed the measured ones by 13% in the median and were mostly too high, most of all in the magnets Fe and FeSn, at 1.7 and 2.6 times the measured."}, "notes": ["BoltzTraP2 interpolated the bands from 60 irreducible k-points. The sums over the Fermi surface are at 300 K, without spin–orbit coupling. The plasma frequency is Drude's, unscreened. All electrons are taken to have one mean free path λ, which isn't calculated. Correlations that make electrons heavier are left out."], "caution": "The crystal's structure or ground state is in some doubt; see the notes after the results.", "values": {"plasma_frequency_eV": 1.78, "rms_fermi_velocity_1e5_m_per_s": 3.92, "resistivity_times_mean_free_path_1e-16_ohm_m2": 65.2, "lowest_plasma_frequency_eV": 1.54, "highest_plasma_frequency_eV": 2.18, "resistivity_times_mean_free_path_along_best_axis_1e-16_ohm_m2": 47.0, "resistivity_times_mean_free_path_along_worst_axis_1e-16_ohm_m2": 80.9}, "structure": {"cell": {"a": 7.548, "c": 9.259}, "sites": [["Cs", "1a", 0, 0, 0], ["Cs", "2d", "1/3", "2/3", 0.3381], ["Ag", "1b", 0, 0, 0.5], ["Sn", "2d", "1/3", "2/3", 0.8229], ["Cl", "3e", 0.5, 0, 0], ["Cl", "6i", 0.1673, 0.8327, 0.6635]], "relaxed_in": "r²SCAN+rVV10", "starting_structure": "a calculated one from the Alexandria database"}, "ground_state": {"method": "r²SCAN+rVV10", "program": "dft", "energy_above_hull_meV_per_atom": 54, "magnetic_order": "none"}, "notes_on_the_results": {"notes": ["The plasma frequency is 1.54 eV in the ab plane and 2.18 along c, with a root mean square of 1.78. On their own k-mesh, these sums have 0.24 states per eV and atom at the Fermi level.", "The resistivity times λ is 80.9 × 10⁻¹⁶ Ω m² in the ab plane and 47.0 along c, with a harmonic mean of 65.2.", "The remaining notes are on the crystal's structure and ground state.", "The ground state's Fermi level lies about 0.4 eV below a gap of about 1.8 eV, with 1 hole between them for every 15 atoms.", "In our runs, under 1% of the halogen-rich crystals that began from a measured structure were metals without moments. So the real crystal may distort, split its valences or take moments, and have a gap, though HSE06 seldom opened one in such a metal's own structure."]}, "run_times": {"this_property": ["r²SCAN+rVV10 single point with band energies, 3 runs (15 atoms, 135 k-points): from 11 s (bands at 24 k-points) to 45 s (bands at 320 k-points) on 16 vCPUs (Intel Xeon), summing to 75 s.", "BoltzTraP2, band interpolation and Boltzmann transport, 2 runs (15 atoms, 2 bands): 2 s (24 irreducible k-points) and 2 s (60 irreducible k-points) on 4 vCPUs (AMD EPYC).", "Together these used 20 vCPU-minutes."]}}